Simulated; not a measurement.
{"formula": "CaMnF5", "space_group": "C2/c", "property": "refractive index and optical absorption", "method": {"name": "r²SCAN+U by independent particles, moved to HSE06's gap, without excitons, local fields, phonons or spin–orbit coupling", "program": "dft", "known_error": "We have no test on magnets, and in our tests on 54 other crystals with direct gaps over 1.2 eV, it missed the refractive index measured below the gap by 3% on average."}, "notes": ["In a magnet one shift for all transitions is crude, and those within an ion's own shell, which colour many such crystals, are missing.", "The onsets share the error of HSE06's gap. In our tests on 44 magnetic insulators of 3d metals, HSE06 missed the measured gap, mostly an edge of absorption, by 0.7 eV on average, and was usually too wide.", "The remaining notes are on the crystal's structure and ground state.", "In our tests on five chlorides and bromides, the gap in r²SCAN with a U was up to 1.5 eV too narrow. We have tested no fluoride, whose gap may be several eV too narrow.", "r²SCAN+U can choose the wrong magnetic order, or give one to a crystal that really has none."], "structure": {"cell": {"a": 9.008, "b": 6.377, "c": 7.876, "beta": 116.19}, "sites": [["Ca", "4e", 0, 0.4552, 0.25], ["Mn", "4a", 0, 0, 0], ["F", "4e", 0, 0.0946, 0.25], ["F", "8f", 0.0103, 0.2971, 0.9681], ["F", "8f", 0.2253, 0.0161, 0.6167]], "relaxed_in": "r²SCAN+U (U = 1.7 eV on Mn)", "starting_structure": "a measured one from the Crystallography Open Database"}, "values": {"refractive_index_at_long_wavelengths": 1.47, "electronic_permittivity": 2.17, "refractive_index_at_589_nm": 1.49, "refractive_index_at_589_nm_by_polarisation": {"along c": 1.44, "along b": 1.49, "perpendicular to the bc plane": 1.52}, "birefringence_at_long_wavelengths": 0.082, "birefringence_at_589_nm": 0.086, "abbe_number": 53, "onset_of_direct_absorption_at_1_per_μm_eV": 4.01, "onset_above_band_gap_eV": 0.15, "onset_of_direct_absorption_at_10_per_μm_eV": 6.62, "direct_absorption_at_589_nm_per_μm": 0, "efficiency_of_an_ideal_solar_cell_0.5_μm_thick_by_direct_absorption_percent": 0.0}, "ground_state": {"method": "r²SCAN+U", "program": "dft", "energy_above_hull_meV_per_atom": 0, "magnetic_order": "antiferromagnetic"}, "notes_on_the_results": {"notes": ["Every transition is moved up by 1.81 eV, which makes the least direct gap 4.00 eV, as in HSE06. The band gap in HSE06 is 3.86 eV, and without phonons nothing is absorbed between the two.", "The transition across r²SCAN+U's least direct gap is forbidden or nearly so: its Kane energy 2|p|²/m is under 0.01 eV. No transition at that point up to 3.0 eV higher has a mean Kane energy of 1 eV.", "Some polarisation reaches 1 per μm at 4.00 eV, and each has done so by 6.23 eV. But they don't all reach it at once until 6.56 eV.", "Up to 11 eV, the mean ε₂, smoothed, has 5 peaks, of which the lowest in energy and the most prominent are 0.93 at 6.8 eV, 1.1 at 7.3 eV, 2.0 at 8.3 eV and 1.9 at 8.9 eV.", "The remaining notes are on the crystal's structure and ground state.", "The crystal's relaxation began in space group P2/c with 28 atoms in the primitive cell, and ended within 0.03 Å of the higher symmetry of space group C2/c."]}, "run_times": {"this_property": ["HSE06 single point with band energies (28 atoms, 24 k-points, bands at 6 k-points, spin-polarised): 63 s on 16 vCPUs (AMD EPYC).", "r²SCAN+U single point with independent-particle optics, 2 runs (28 atoms, 100 k-points, spin-polarised): 48 s (1 k-point for the optics, 81 empty bands) and 17 min (126 empty bands) on 16 vCPUs (AMD EPYC).", "Together these used 5.1 vCPU-hours."]}}